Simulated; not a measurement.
{"series": "Responses to fields and strains: Hf0.5Zr0.5O2 with 2 N on anion sites and 1 anion vacancy, in a cell of 32 formula units, as a (001) film", "what_changes": "the strain", "about": "These values are gathered from the members' own records, and the series may have further members that aren't given here. A pair of members is compared in the methods that have both. The methods disagree on it if two put it in opposite orders, each by more than any stated margin, and it's otherwise too close to tell if one is within that margin. Signs are counted likewise. A percentage is null where the mean size is within the margin. Agreement between methods doesn't show that they're right.", "quantities": [{"quantity": "the polar phase's static permittivity normal to the film", "methods_and_checks": ["DFT, for one domain at 0 K, from structures that the learned potential PET-MAD proposed. Each functional has its own relaxations. Against measurements, the static permittivity of stress-free cells in r²SCAN+rVV10 had errors of −31 to +145% (8 values) in HfO2 and its alloys and −11 to +27% (6 values) in ZrO2 and its alloys."], "members": [{"member": "-2%", "r²SCAN+rVV10": 23.4, "r²SCAN": 23.8, "PBEsol": 24.2, "LDA": 23.1}, {"member": "0%", "r²SCAN+rVV10": 24.0, "r²SCAN": 24.7, "PBEsol": 24.9, "LDA": 23.5}, {"member": "2%", "r²SCAN+rVV10": 25.8, "r²SCAN": 26.9, "PBEsol": 26.8, "LDA": 24.8}], "agreement": {"margin": 0.2, "all methods": {"on_each_member's_sign": {"agree": 3, "disagree": 0}, "on_each_pair's_order": {"agree": 3, "disagree": 0}}, "r²SCAN against r²SCAN+rVV10": {"on_each_member's_sign": {"agree": 3, "disagree": 0}, "on_each_pair's_order": {"agree": 3, "disagree": 0}, "mean_difference": 0.733, "mean_absolute_difference_as_percent_of_the_mean_size": 3.0, "mean_absolute_difference_in_changes_between_members_as_percent_of_their_mean_size": 29.2}, "PBEsol against r²SCAN+rVV10": {"on_each_member's_sign": {"agree": 3, "disagree": 0}, "on_each_pair's_order": {"agree": 3, "disagree": 0}, "mean_difference": 0.9, "mean_absolute_difference_as_percent_of_the_mean_size": 3.7, "mean_absolute_difference_in_changes_between_members_as_percent_of_their_mean_size": 8.3}, "LDA against r²SCAN+rVV10": {"on_each_member's_sign": {"agree": 3, "disagree": 0}, "on_each_pair's_order": {"agree": 3, "disagree": 0}, "mean_difference": -0.6, "mean_absolute_difference_as_percent_of_the_mean_size": 2.5, "mean_absolute_difference_in_changes_between_members_as_percent_of_their_mean_size": 29.2}}}, {"quantity": "the polar phase's e33, in C/m²", "methods_and_checks": ["DFT, for one domain at 0 K, from structures that the learned potential PET-MAD proposed. Each functional has its own relaxations. Signs are for an axis along the polarisation, as counted from the fluorite structure. This quantity wasn't checked against measurements in HfO2 or ZrO2."], "members": [{"member": "-2%", "r²SCAN+rVV10": -0.56, "r²SCAN": -0.39, "PBEsol": -0.51, "LDA": -0.71}, {"member": "0%", "r²SCAN+rVV10": -1.16, "r²SCAN": -1.02, "PBEsol": -1.1, "LDA": -1.26}, {"member": "2%", "r²SCAN+rVV10": -1.77, "r²SCAN": -1.72, "PBEsol": -1.72, "LDA": -1.79}], "agreement": {"margin": 0.015, "all methods": {"on_each_member's_sign": {"agree": 3, "disagree": 0}, "on_each_pair's_order": {"agree": 3, "disagree": 0}}, "r²SCAN against r²SCAN+rVV10": {"on_each_member's_sign": {"agree": 3, "disagree": 0}, "on_each_pair's_order": {"agree": 3, "disagree": 0}, "mean_difference": 0.12, "mean_absolute_difference_as_percent_of_the_mean_size": 10.3, "mean_absolute_difference_in_changes_between_members_as_percent_of_their_mean_size": 9.9}, "PBEsol against r²SCAN+rVV10": {"on_each_member's_sign": {"agree": 3, "disagree": 0}, "on_each_pair's_order": {"agree": 3, "disagree": 0}, "mean_difference": 0.0533, "mean_absolute_difference_as_percent_of_the_mean_size": 4.6, "mean_absolute_difference_in_changes_between_members_as_percent_of_their_mean_size": 0.8}, "LDA against r²SCAN+rVV10": {"on_each_member's_sign": {"agree": 3, "disagree": 0}, "on_each_pair's_order": {"agree": 3, "disagree": 0}, "mean_difference": -0.09, "mean_absolute_difference_as_percent_of_the_mean_size": 7.7, "mean_absolute_difference_in_changes_between_members_as_percent_of_their_mean_size": 10.7}}}, {"quantity": "the polar phase's d33 with its plane clamped, in pm/V", "methods_and_checks": ["DFT, for one domain at 0 K, from structures that the learned potential PET-MAD proposed. Each functional has its own relaxations. Signs are for an axis along the polarisation, as counted from the fluorite structure. This quantity wasn't checked against measurements in HfO2 or ZrO2."], "members": [{"member": "-2%", "r²SCAN+rVV10": -1.3, "r²SCAN": -0.89, "PBEsol": -1.22, "LDA": -1.63}, {"member": "0%", "r²SCAN+rVV10": -2.88, "r²SCAN": -2.54, "PBEsol": -2.85, "LDA": -3.14}, {"member": "2%", "r²SCAN+rVV10": -4.82, "r²SCAN": -4.69, "PBEsol": -4.88, "LDA": -4.92}], "agreement": {"margin": 0.05, "all methods": {"on_each_member's_sign": {"agree": 3, "disagree": 0}, "on_each_pair's_order": {"agree": 3, "disagree": 0}}, "r²SCAN against r²SCAN+rVV10": {"on_each_member's_sign": {"agree": 3, "disagree": 0}, "on_each_pair's_order": {"agree": 3, "disagree": 0}, "mean_difference": 0.293, "mean_absolute_difference_as_percent_of_the_mean_size": 9.8, "mean_absolute_difference_in_changes_between_members_as_percent_of_their_mean_size": 8.0}, "PBEsol against r²SCAN+rVV10": {"on_each_member's_sign": {"agree": 3, "disagree": 0}, "on_each_pair's_order": {"agree": 3, "disagree": 0}, "mean_difference": 0.0167, "mean_absolute_difference_as_percent_of_the_mean_size": 1.9, "mean_absolute_difference_in_changes_between_members_as_percent_of_their_mean_size": 4.0}, "LDA against r²SCAN+rVV10": {"on_each_member's_sign": {"agree": 3, "disagree": 0}, "on_each_pair's_order": {"agree": 3, "disagree": 0}, "mean_difference": -0.23, "mean_absolute_difference_as_percent_of_the_mean_size": 7.7, "mean_absolute_difference_in_changes_between_members_as_percent_of_their_mean_size": 6.5}}}, {"quantity": "the tetragonal phase's static permittivity normal to the film, with its fourfold axis in the film's plane", "methods_and_checks": ["DFT, for one domain at 0 K, from structures that the learned potential PET-MAD proposed. Each functional has its own relaxations. Against measurements, the static permittivity of stress-free cells in r²SCAN+rVV10 had errors of −31 to +145% (8 values) in HfO2 and its alloys and −11 to +27% (6 values) in ZrO2 and its alloys."], "members": [{"member": "-2%", "note": "In r²SCAN+rVV10, r²SCAN and PBEsol the tetragonal cell has distorted with the cell's own period, and only 54 to 79% of the Hf and Zr that could have eight bonds keep them. That can halve its permittivity. The other methods are in a less distorted form.", "r²SCAN+rVV10": 55.1, "r²SCAN": 49.1, "PBEsol": 48.5, "LDA": 46.1}, {"member": "0%", "note": "In r²SCAN+rVV10, r²SCAN and PBEsol the tetragonal cell has distorted with the cell's own period, and only 50 to 61% of the Hf and Zr that could have eight bonds keep them. That can halve its permittivity. The other methods are in a less distorted form. The tetragonal phase's ions don't respond linearly to fields of ±1 MV/cm in r²SCAN+rVV10, so its linear values may hold only for much smaller ones.", "r²SCAN+rVV10": 76.8, "r²SCAN": 149.1, "PBEsol": 77.6, "LDA": 61.8}], "agreement": {"margin": 0.6, "all methods": {"on_each_member's_sign": {"agree": 2, "disagree": 0}, "on_each_pair's_order": {"agree": 1, "disagree": 0}}, "r²SCAN against r²SCAN+rVV10": {"on_each_member's_sign": {"agree": 2, "disagree": 0}, "on_each_pair's_order": {"agree": 1, "disagree": 0}, "mean_difference": 33.1, "mean_absolute_difference_as_percent_of_the_mean_size": 59.4, "mean_absolute_difference_in_changes_between_members_as_percent_of_their_mean_size": 360.8}, "PBEsol against r²SCAN+rVV10": {"on_each_member's_sign": {"agree": 2, "disagree": 0}, "on_each_pair's_order": {"agree": 1, "disagree": 0}, "mean_difference": -2.9, "mean_absolute_difference_as_percent_of_the_mean_size": 5.6, "mean_absolute_difference_in_changes_between_members_as_percent_of_their_mean_size": 34.1}, "LDA against r²SCAN+rVV10": {"on_each_member's_sign": {"agree": 2, "disagree": 0}, "on_each_pair's_order": {"agree": 1, "disagree": 0}, "mean_difference": -12.0, "mean_absolute_difference_as_percent_of_the_mean_size": 18.2, "mean_absolute_difference_in_changes_between_members_as_percent_of_their_mean_size": 27.6}}}, {"quantity": "the monoclinic phase's static permittivity normal to the film, with its long axis (when stress-free) along the film's normal and its twofold axis in the film's plane", "methods_and_checks": ["DFT, for one domain at 0 K, from structures that the learned potential PET-MAD proposed. Each functional has its own relaxations. Against measurements, the static permittivity of stress-free cells in r²SCAN+rVV10 had errors of −31 to +145% (8 values) in HfO2 and its alloys and −11 to +27% (6 values) in ZrO2 and its alloys."], "members": [{"member": "-2%", "r²SCAN+rVV10": 15.5, "r²SCAN": 15.8, "PBEsol": 16.1, "LDA": 15.4}, {"member": "0%", "r²SCAN+rVV10": 15.9, "r²SCAN": 16.3, "PBEsol": 16.6, "LDA": 15.7}], "agreement": {"margin": 0.2, "all methods": {"on_each_member's_sign": {"agree": 2, "disagree": 0}, "on_each_pair's_order": {"agree": 1, "disagree": 0}}, "r²SCAN against r²SCAN+rVV10": {"on_each_member's_sign": {"agree": 2, "disagree": 0}, "on_each_pair's_order": {"agree": 1, "disagree": 0}, "mean_difference": 0.35, "mean_absolute_difference_as_percent_of_the_mean_size": 2.2, "mean_absolute_difference_in_changes_between_members_as_percent_of_their_mean_size": 25.0}, "PBEsol against r²SCAN+rVV10": {"on_each_member's_sign": {"agree": 2, "disagree": 0}, "on_each_pair's_order": {"agree": 1, "disagree": 0}, "mean_difference": 0.65, "mean_absolute_difference_as_percent_of_the_mean_size": 4.1, "mean_absolute_difference_in_changes_between_members_as_percent_of_their_mean_size": 25.0}, "LDA against r²SCAN+rVV10": {"on_each_member's_sign": {"agree": 2, "disagree": 0}, "on_each_pair's_order": {"agree": 1, "disagree": 0}, "mean_difference": -0.15, "mean_absolute_difference_as_percent_of_the_mean_size": 1.0, "mean_absolute_difference_in_changes_between_members_as_percent_of_their_mean_size": 25.0}}}]}